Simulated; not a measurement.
{"formula": "CsRbSrI4", "space_group": "I4mm", "property": "orbital make-up of the electronic states", "method": {"name": "r²SCAN+rVV10, with Löwdin's projections of the states", "program": "our DFT code", "known_error": "In our tests on 61 crystals, our DFT code and VASP agreed within 0.05 eV on a centre and 1 point on a share nine times in ten, but another choice of orbitals often changes a share by 10 to 60% of itself, and typically moves a centre by 0.1 eV, or by 0.3 for an early metal's d and 0.7 for a metal's p."}, "notes": ["Our DFT code projects the states on free atoms' orbitals, made orthogonal by Löwdin's method, and our own script averages over energy, so counts and shares are approximate.", "A shell's centre is the mean energy of the middle 80% of its filled states, over all its element's atoms, and its marks are the means around their 10% and 90% points. Its count includes its share of the bonds, so a formally empty shell has one too.", "Energies are from the valence-band top, and states are counted down to −17 eV. A shell may have gaps between its marks, so its centre is a mean and needn't be a level. Weight in a distant band can pull a mark far out, and the centre too.", "The shares of the highest filled and the lowest empty state are means over any states that are degenerate with them. Those within 0.3 eV can differ, since a flatter band nearby can outweigh that state.", "The empty d shell of Sr is projected on for the shares, and not for the counts.", "The empty d shell of Cs isn't projected on, so the other atoms' shares take in part of that weight.", "The d shell of Sr is wide enough to take in part of the neighbours' states, so its weight in the filled states can be too high.", "These states are calculated without spin–orbit coupling, which would split Cs 5p, I 5p and Rb 4p.", "The remaining notes are on the crystal's structure and ground state.", "The gap of a halide in r²SCAN+rVV10 is typically 25 to 35% too narrow, by our tests.", "With spin–orbit coupling a gap in r²SCAN+rVV10 is usually too narrow, so it needn't be nearer the real one than the gap without."], "caution": "Some of these results are doubtful; see the notes after them.", "values": {"filled_shells": {"Cs 5p": {"electrons_per_atom": 6.0, "centre_eV": -7.44, "lower_mark_eV": -7.5, "upper_mark_eV": -7.4}, "Rb 4p": {"electrons_per_atom": 6.0, "centre_eV": -10.23, "lower_mark_eV": -10.3, "upper_mark_eV": -10.2}, "I 5p": {"electrons_per_atom": 5.8, "centre_eV": -0.95, "lower_mark_eV": -1.9, "upper_mark_eV": -0.2}}, "shares_within_0.3_eV_of_the_valence_band_top_percent": {"I 5p": 98, "Sr 4d": 1, "the rest": 1}, "shares_within_0.3_eV_of_the_conduction_band_bottom_percent": {"Sr 4d": 57, "I 5p": 1, "the rest": 41}, "shares_of_the_highest_filled_state_percent": {"I 5p": 99}, "shares_of_the_lowest_empty_state_percent": {"the rest": 100}}, "structure": {"cell": {"a": 6.289, "c": 18.83}, "sites": [["Cs", "2a", 0, 0, 0], ["Rb", "2a", 0, 0, 0.2723], ["Sr", "2a", 0, 0, 0.6343], ["I", "2a", 0, 0, 0.4633], ["I", "2a", 0, 0, 0.8049], ["I", "4b", 0, 0.5, 0.1395]], "relaxed_in": "r²SCAN+rVV10", "starting_structure": "a calculated one from the Alexandria database"}, "ground_state": {"method": "r²SCAN+rVV10", "program": "our DFT code", "energy_above_hull_meV_per_atom": 72, "magnetic_order": "none"}, "notes_on_the_results": {"notes": ["The highest energy at which Cs 5p holds most of the states is −7.41 eV, and the next band begins 4.65 eV above that. The highest energy at which Rb 4p holds most of the states is −10.16 eV, and the next band begins 2.70 eV above that.", "The rest of the states lies in shells that aren't named, such as most elements' outer s, or in no orbital, as between the atoms. At the conduction-band bottom it is so large that the named shells are a poor description. Most metals' empty p shells aren't projected on, so their neighbours' counts and shares take in part of that weight."]}, "run_times": {"this_property": ["Our DFT code, r²SCAN+rVV10 single point with density of states, 2 runs (7 atoms, 5×5×5 k-mesh, 10×10×10 k-mesh for the density of states): 40 to 47 s each on 16 vCPUs (Intel Xeon).", "Of these, the runs added for the analysis of the shells (methods run: r²SCAN+rVV10) used 13 vCPU-minutes.", "Of these, the runs added for the analysis of the band edges (methods run: r²SCAN+rVV10) used 11 vCPU-minutes.", "A calculation may also rest on runs that weren't added for it."]}}